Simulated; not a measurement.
{"formula": "Sr2Co2CP2", "space_group": "C2/m", "property": "electric field gradients and quadrupole couplings", "method": {"name": "r²SCAN", "program": "dft", "known_error": "In our tests on 74 crystals, none a known magnet or with a U, 83 quadrupole couplings lay typically 10% from the measured ones, but small ones can be far off, and in four salts with nearly degenerate d orbitals Fe's Mössbauer splittings were mostly 1.6 to 3 times too large."}, "notes": ["The gradients are for atoms at rest. Vzz is the tensor's principal value of largest size. A coupling is the size of eQVzz/h, for the isotope's tabulated quadrupole moment Q (Stone, IAEA, INDC(NDS)-0833, 2021).", "The gradients are those of the magnetic state, whose order, uneven filling of the orbitals or slight distortion can give a site a gradient or an asymmetry that the structure's symmetry forbids. Where it makes a site's atoms differ, the largest is given. An NQR line leaves out the hyperfine field of that order, which would split it.", "The remaining notes are on the crystal's structure and ground state.", "r²SCAN puts the magnetic metals Cr, Fe and Co too low in energy beside many of their compounds, so one that has been made can seem unstable, most of all where that element is among its competing phases.", "r²SCAN can give a metal moments that are too large, or that the real one lacks, and can choose the wrong order."], "caution": "Some of these results are doubtful; see the notes after them.", "structure": {"cell": {"a": 10.843, "b": 3.873, "c": 7.032, "beta": 124.28}, "sites": [["Sr", "4i", 0.4416, 0, 0.6813], ["Co", "4i", 0.1811, 0, 0.0666], ["C", "2a", 0, 0, 0], ["P", "4i", 0.1988, 0, 0.7627]], "relaxed_in": "r²SCAN", "starting_structure": "a calculated one from the Alexandria database"}, "values": {"sites": {"Sr": {"Vzz_1e21_V_per_m2": 2.52, "asymmetry": 0.83, "isotope": "87Sr", "quadrupole_coupling_size_MHz": 18.6, "highest_NQR_line_MHz": 2.92}, "Co": {"Vzz_1e21_V_per_m2": 3.4, "asymmetry": 0.16, "Vzz_axis": "at 24° to its shortest bond (to C)", "isotope": "59Co", "quadrupole_coupling_size_MHz": 34.6, "highest_NQR_line_MHz": 7.39}, "C": {"Vzz_1e21_V_per_m2": -3.28, "asymmetry": 0.14}, "P": {"Vzz_1e21_V_per_m2": 1.45, "asymmetry": 0.97}}}, "ground_state": {"method": "r²SCAN", "program": "dft", "energy_above_hull_meV_per_atom": 136, "magnetic_order": "antiferromagnetic"}, "notes_on_the_results": {"notes": ["By Löwdin's projections, Co's d orbitals hold 7.82 electrons, and dxy + dx²−y² − (dxz + dyz)/2 − dz² is +0.25, with z along the axis of Vzz. These counts move charge from anions to cations, so they compare only between sites with like neighbours, and to about 0.03 electron. A positive imbalance makes Vzz more positive, but uneven p orbitals, which aren't counted, often outweigh it.", "At Sr, C and P, a coarser mesh of k-points may change the gradient by up to a quarter, or by 0.04 × 10²¹ V/m² where it is small.", "Where the asymmetry is near 1, Vzz's sign and axis say little.", "The remaining notes are on the crystal's structure and ground state.", "In its magnetic order, a distortion strains the crystal by up to 0.3% and shifts atoms by up to 0.01 Å, which is averaged out in the structure that is given."]}, "run_times": {"this_property": ["r²SCAN single point with electric field gradients, 2 runs (14 atoms, spin-polarised): 65 s (384 k-points) and 2.4 min (800 k-points) on 16 vCPUs.", "r²SCAN single point (14 atoms, 576 k-points, spin-polarised): 56 s on 16 vCPUs (AMD EPYC).", "Together these used 70 vCPU-minutes."]}}